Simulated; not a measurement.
{"formula": "SrTa2O6", "space_group": "Pnma", "property": "relaxed structure and ground state", "method": {"name": "optB86b-vdW", "program": "VASP 6.6.1", "in_general": "The crystal is relaxed with density functional theory in VASP, a plane-wave PAW code, using optB86b-vdW, a nonlocal van der Waals functional, with spin. DFT starts from a learned potential's guess (PET-MAD or PET-OMat) where that lies near the starting structure, and from the starting structure too where the guess goes far. A few collinear magnetic orders are tried wherever a moment survives, and the relaxation keeps the starting symmetry unless such an order lowers it. All this is at 0 K, for perfectly ordered crystals, without zero-point energy, spin–orbit coupling or a Hubbard U. VASP gives the energies, forces and stresses, and our own optimiser moves the atoms and the cell, with the stress corrected for the finite cutoff."}, "values": {"volume_Å3_per_atom": 13.21, "density_g_per_cm3": 7.62, "formation_energy_eV_per_atom": -3.208, "band_gap_eV": 3.36, "least_direct_gap_eV": 3.36, "magnetic_order": "none"}, "structure": {"cell": {"a": 11.061, "b": 7.651, "c": 5.62}, "sites": [["Sr", "4c", 0.0395, 0.25, 0.0393], ["Ta", "8d", 0.1424, 0.5043, 0.537], ["O", "4c", 0.1467, 0.25, 0.467], ["O", "4c", 0.3707, 0.25, 0.1431], ["O", "8d", 0.0245, 0.5354, 0.2808], ["O", "8d", 0.2126, 0.051, 0.8618]], "relaxed_in": "optB86b-vdW", "starting_structure": "a measured one from the Crystallography Open Database", "before_relaxation": {"space_group": "Pnma", "cell": {"a": 11.013, "b": 7.632, "c": 5.621}, "sites": [["Sr", "4c", 0.0387, 0.25, 0.0377], ["Ta", "8d", 0.1426, 0.5042, 0.5362], ["O", "4c", 0.143, 0.25, 0.469], ["O", "4c", 0.371, 0.25, 0.141], ["O", "8d", 0.025, 0.533, 0.28], ["O", "8d", 0.215, 0.049, 0.859]]}}, "measured": ["Measured at an unlisted temperature: a = 11.013 Å, b = 7.632 Å and c = 5.621 Å (Zhurnal Neorganicheskoi Khimii 38, 1071, 1993; COD 1534928). The relaxed volume is 0.7% larger. In the measured cell, the relaxed fractional coordinates put every atom within 0.05 Å of its measured place."], "notes_on_the_results": {"notes": ["Relaxed SrTa₂O₆: space group Pnma, 36 atoms in the primitive cell, 13.21 Å³ per atom, 7.62 g/cm³", "Neighbours: Sr has 8 O at 2.54 to 2.68 Å [1 more O at 3.43 Å]. Ta has 6 O at 1.92 to 2.13 Å [TaO₆ octahedron, uneven bonds, angles 78 to 100°]. O1 has 2 Ta at 1.99 Å (157° apart) and 1 Sr at 2.68 Å. O2 has 2 Ta at 1.98 Å (144° apart) and 1 Sr at 2.58 Å. O3 has 2 Ta at 1.96 and 2.13 Å (102° apart) and 2 Sr at 2.54 and 2.58 Å. O4 has 2 Ta at 1.92 and 2.03 Å (138° apart) and 1 Sr at 2.64 Å. The shortest Ta–Ta distance is 3.18 Å, Sr–Ta 3.59 Å and Sr–Sr 3.95 Å.", "Formation energy: −3.208 eV per atom, from fcc Sr (space group Fm-3m), bcc Ta (space group Im-3m) and O₂ molecules.", "Magnetism: no moments survive from a start with parallel spins.", "Band gap (optB86b-vdW): 3.36 eV, direct, at Γ."]}, "run_times": {"this_calculation": ["The learned potential PET-MAD, first guess at the structure, which DFT may not use (36 atoms): 10 s on 4 vCPUs (AMD EPYC).", "VASP, optB86b-vdW single point, 2 runs (36 atoms): 5.8 min (48 k-points) and 13 min (12 k-points, spin-polarised, light settings) on 32 vCPUs (AMD EPYC).", "The learned potential PET-OMat, finite-difference Hessian to precondition DFT's relaxation (36 atoms): 14 s on 4 vCPUs (Intel Xeon).", "VASP, optB86b-vdW relaxation (36 atoms, 12 k-points, 4 steps): 8.3 min on 32 vCPUs (AMD EPYC).", "VASP, optB86b-vdW single point with band energies (36 atoms, 24 k-points, bands at 62 k-points): 18 min on 32 vCPUs (AMD EPYC).", "Together these used 24 vCPU-hours."]}}